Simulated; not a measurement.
{"property": "binding of a point defect to a dislocation", "host": "GaAs", "host_structure": "zinc-blende", "dislocation": "Lomer edge dislocation", "burgers_vector": "1/2⟨110⟩, 4.01 Å long", "line": "⟨110⟩", "glide_plane": "{001}", "core": "As core", "form": "5/7 ring (rings as seen along the line)", "defect": "Si in place of As", "series": ["Substitutes for As, and its vacancy, at the Lomer edge dislocation (As core) in GaAs, by defect", "Si in place of As at the dislocations of GaAs, by dislocation"], "definition": "The defect's energy in the perfect crystal less that at its best place found at the core, each over the same cell without it, so that a positive value means attraction. The defect is defined by the atoms added and removed, and may take any shape. The main value has the Fermi level 47% of the way up each method's own gap, which is about as near to the middle as the clean cores stay neutral in HSE06, and on each side the charge that HSE06 makes stable there, among those found. The cores' own bands keep their filling.", "cell": "A periodic cell of 560 atoms, 16.0 Å long along the line, has two straight dislocations of opposite sign. Each lies 20 Å from the nearest other, and the cell was strained to cancel its mean stress, except along the line. The two cores are chemically unlike, and can carry opposite charges, which shifts each one's electrostatic potential. One dislocation takes the defect.", "method": "Plane-wave PAW DFT in our DFT code, at 0 K, with no vibrations or spin–orbit coupling. Every run has a cutoff of 330 eV (the middle of its fade, and below the program's default for many elements), with our DFT code's larger frozen core for As, and Gaussian smearing of 0.01 eV. r²SCAN relaxed the structures, at its own lattice. The values in HSE06 and a dielectric-dependent r²SCAN hybrid (8.6% exact exchange, which is 1/ε∞ in r²SCAN) are single points on those. Each supercell's energy follows our DFT code's search for lower electronic states, magnetic ones included. The reference is a perfect supercell of 576 atoms with the same length along the line. Forces are under 0.02 eV/Å, at the k-point (¼, ¼, ¼). Charged cells have Kumagai and Oba's correction, with r²SCAN's static permittivity (a mean of 13.7), and the two cells are aligned by the potential at the atoms farthest from the cores. A charge counts only where our own test finds its carriers bound to the defect, and not spread through the cell or along a core. A carrier that only a hybrid's own relaxation would trap is missed.", "search": "At the core the learned potential PET-MAD made 56 relaxations, from unlike sites and from random leaps. At each charge of the main search another learned potential relaxed 36 starts. DFT relaxed 13 structures: the lowest of those and some sites picked for their strain or bonding, and at other charges its own lowest and some with a bond opened. The perfect crystal was searched likewise, with 3 in DFT.", "known_errors": "This kind of calculation missed its small check against measurements. In Si, r²SCAN binds neutral O 44% and neutral B 90% more strongly than measured, and neutral Au 53% more weakly, though measurements average over sites. A weaker check of sites, mostly against images of nitride alloys, passed with 9 of 10: in eight cases in GaN, AlN and diamond (four from one experiment) r²SCAN puts the solute on the observed side of the core, as its size alone would, and in GaN it picks the dislocation that gathers more Al, but not the one that gathers more Mg. Binding energies in other hosts, and the charge levels, are unchecked. In 15 repeats, a cell with 1.8 times the atoms changed r²SCAN's binding by 0.025 eV (3%) on average, and by up to 0.08 eV (20%) for a charged dopant in GaAs. In 5, a longer line changed it by 0.016 eV (1%) on average. In 29 random cases, two searches from different seeds, one twice as wide and neither with exchanges of atoms, gave main values within 0.05 eV in 25. For a vacancy and an interstitial in SiC they differed by 0.6 and 0.7 eV (19 and 66%). In 6 cases the energy at some charge differed by over 0.1 eV, so the other charges and the levels are less sure. On 67 bindings in 14 semiconductors, r²SCAN in VASP differed by 0.024 eV (2%) on average, and at most by 0.18 eV (43%), for Cu in InP. That leaves out five in which VASP ended in another spin state, and those in which it gave no value. In 58 tests of r²SCAN, PBEsol and RPBE on small cells, these settings gave forces within 0.5% of those at 600 eV with the default cores.", "doubts": ["A charged defect's binding here includes the electrostatic potential of a charged line, which depends on the distance to the other core, and in a real crystal on its screening.", "Some of these results are doubtful; see the notes after them."], "charge": {"at_the_core": -1, "in_the_perfect_crystal": -1}, "binding_energy_eV": {"r²SCAN": 0.79, "HSE06": 0.83, "dielectric-dependent r²SCAN hybrid": 0.83}, "agreement": "All find attraction. They span 0.04 eV, or 5% of their mean size.", "by_charge": {"+1": {"r²SCAN at the core": "leaves holes in a band", "r²SCAN in the perfect crystal": "leaves holes in a band"}, "0": {"r²SCAN at the core": "leaves holes in a band", "r²SCAN in the perfect crystal": "leaves holes in a band"}, "−1": {"r²SCAN at the core": "3 Ga + 1 As at 2.35–2.41 Å, 0.0 μB", "r²SCAN in the perfect crystal": "4 Ga at 2.37 Å, 0.0 μB", "binding_eV": {"r²SCAN": 0.79, "HSE06": 0.83}}}, "charge_levels": {"about": "Transitions between the charges that count, in eV above the perfect crystal's valence edge, so with no shallow, hydrogen-like ones. HSE06 has only the charges that r²SCAN makes stable in or near its gap, at the core or in the crystal. The core's are given only within the window in which the clean core stays neutral, as judged by the clean array's bands and by opening a bond to trap two carriers.", "r²SCAN": {"crystal's_gap": 0.96, "in_the_perfect_crystal": "none found", "window": [0.24, 0.37], "at_the_core": "none found", "binding_eV_with_the_Fermi_level_at_the_window's_ends": [0.79, 0.79]}, "HSE06": {"crystal's_gap": 1.36, "in_the_perfect_crystal": "none found", "window": [0.28, 0.69], "at_the_core": "none found", "binding_eV_with_the_Fermi_level_at_the_window's_ends": [0.83, 0.83]}}, "by_place": {"about": "r²SCAN's binding at each unlike place that it relaxed, with the charge −1 there and in the perfect crystal. ", "columns": ["x from the core's middle (Å)", "y", "the clean site's volume (% over the crystal's)", "nearest atoms", "binding (eV)"], "rows": [[1.2, 1.4, 4.2, "3 Ga + 1 As at 2.35–2.41 Å", 0.79], [0.0, -4.8, 9.0, "4 Ga at 2.42–2.46 Å", 0.56], [2.3, -1.9, 11.9, "4 Ga at 2.40–2.52 Å", 0.54], [3.8, 4.0, -6.6, "4 Ga at 2.30–2.35 Å", 0.14], [-10.1, -7.8, -0.1, "4 Ga at 2.35–2.38 Å", 0.02, "between the dislocations"], [0.0, 4.4, -10.4, "4 Ga at 2.29–2.31 Å", -0.08]]}, "structures_in_r²SCAN": {"about": "Of the main states. Atoms are given in Å from the guest, with z along the line, and at the core y normal to {001}. The crystal's nearest neighbours are 2.45 Å apart. A Löwdin charge depends on its basis, and suits only a comparison of the two places.", "clean_core": {"period_ang": 4.01, "in_8.02_ang_of_line": {"rings_of_3_4_5_or_7_atoms": {"5": 4, "7": 4}, "atoms_without_their_four_usual_neighbours": {"As bonded to 1 As and 3 Ga": 4}}, "shortest_and_longest_bonds_ang": {"Ga–As": [2.36, 2.66], "As–As": [2.49, 2.49]}, "least_and_greatest_bond_angle_deg": [93, 127]}, "at_the_core": {"ang_from_the_core's_middle": 1.9, "side": "the extra half-plane's (compressed)", "clean_site's_Voronoi_volume_percent_over_the_crystal's": 4.2, "clean_site's_neighbours": {"As": 1, "Ga": 3}, "electron's_potential_energy_at_the_clean_site_over_the_far_atoms'_eV": -0.71, "nearest_atoms": "3 Ga + 1 As at 2.35–2.41 Å", "ang_off_its_site": 0.02, "host_atoms_that_moved_over_0.3_bonds": 0, "Lowdin_charge_e": 0.04, "moment_added_to_the_cell_muB": 0.0, "charge_correction_eV": 0.05, "atoms": ["Si 0.00 0.00 0.00", "Ga 1.36 -1.92 0.00", "Ga 0.52 1.29 -1.92", "Ga 0.52 1.29 1.92", "As -2.41 -0.01 0.00", "As 3.65 -0.52 0.00", "As -1.20 2.93 -2.01", "As -1.20 2.93 2.01", "Ga -2.94 1.34 -1.97", "Ga -2.94 1.34 1.98", "As 0.03 0.03 -4.00", "As 0.03 0.03 4.00", "As 1.08 -3.37 2.00", "As 1.08 -3.37 -2.00", "As 2.51 2.60 2.01", "As 2.51 2.60 -2.01", "Ga -3.92 -1.91 0.00", "Ga -1.22 4.22 0.00"]}, "in_the_perfect_crystal": {"nearest_atoms": "4 Ga at 2.37 Å", "ang_off_its_site": 0.0, "host_atoms_that_moved_over_0.3_bonds": 0, "Lowdin_charge_e": -0.07, "moment_added_to_the_cell_muB": 0.0, "charge_correction_eV": 0.05, "atoms": ["Si 0.00 0.00 0.00", "Ga -1.12 0.79 -1.94", "Ga -1.12 0.79 1.94", "Ga 0.00 -2.37 0.00", "Ga 2.24 0.79 0.00", "As -0.01 0.01 4.00", "As 1.15 -3.28 1.99", "As -0.01 0.01 -4.00", "As 3.47 0.01 1.99", "As 2.32 3.26 0.00", "As -1.16 3.26 2.01", "As -2.30 -3.28 0.00", "As 1.15 -3.28 -1.99", "As -3.46 0.01 2.01", "As -3.46 0.01 -2.01", "As 3.47 0.01 -1.99", "As -1.16 3.26 -2.01"]}}, "notes_on_the_results": {"doubts": ["In r²SCAN the clean cell would itself take up charge at that Fermi level, so the neutral line isn't the true reference there.", "So whatever happens over about 5 Å from a core may owe more to the cell than to a lone dislocation."]}, "run_times": ["r²SCAN relaxation of the host alone in the dipole's cell, with a search for lower electronic states, in our DFT code (560 atoms): 49 s on one H200.", "a search of a defect's sites and shapes, with the learned potential PET-MAD, 2 runs (560 to 576 atoms): 222 to 287 s each on 16 vCPUs (AMD EPYC).", "r²SCAN relaxation of the defect in the dipole's cell, with a search for lower electronic states, in our DFT code, 13 runs (560 atoms): 45 to 123 s each on one H100.", "relaxations with a learned potential, and not DFT, 6 runs (560 to 576 atoms): 3 to 5 s each on one shared H100.", "HSE06 single point of the defect in the dipole's cell, with a search for lower electronic states, in our DFT code, 2 runs (560 atoms): 90 to 91 s each on one H100.", "HSE06 single point of the host alone in the dipole's cell, with a search for lower electronic states, in our DFT code (560 atoms): 83 s on one H200.", "r²SCAN relaxation of carriers that the clean core traps, in the dipole's cell, with a search for lower electronic states, in our DFT code (560 atoms): 52 s on one H100.", "r²SCAN relaxation of carriers that the clean core traps, in the dipole's cell, with a search for lower electronic states, in our DFT code (560 atoms): 59 s on one H200.", "dielectric-dependent r²SCAN hybrid single point of the defect in the dipole's cell, with a search for lower electronic states, in our DFT code (560 atoms): 135 s on one H100.", "dielectric-dependent r²SCAN hybrid single point of the host alone in the dipole's cell, with a search for lower electronic states, in our DFT code (560 atoms): 116 s on one H200.", "r²SCAN relaxation of the host alone in the perfect supercell, with a search for lower electronic states, in our DFT code (576 atoms): 41 s on one H100.", "r²SCAN relaxation of the defect in the perfect supercell, with a search for lower electronic states, in our DFT code, 2 runs (576 atoms): 43 to 92 s each on one H200.", "r²SCAN relaxation of the defect in the perfect supercell, with a search for lower electronic states, in our DFT code (576 atoms): 58 s on one H100.", "HSE06 single point of the defect in the perfect supercell, with a search for lower electronic states, in our DFT code (576 atoms): 86 s on one H200.", "HSE06 single point of the host alone in the perfect supercell, with a search for lower electronic states, in our DFT code (576 atoms): 87 s on one H200.", "dielectric-dependent r²SCAN hybrid single point of the defect in the perfect supercell, with a search for lower electronic states, in our DFT code (576 atoms): 121 s on one H200.", "dielectric-dependent r²SCAN hybrid single point of the host alone in the perfect supercell, with a search for lower electronic states, in our DFT code (576 atoms): 114 s on one H200."]}